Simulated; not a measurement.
{"formula": "YSc3Rh2", "space_group": "Pmc2_1", "property": "electric field gradients and quadrupole couplings", "method": {"name": "r²SCAN", "program": "dft", "known_error": "In our tests on 74 crystals, 83 quadrupole couplings of various elements lay typically 10% from the measured ones, and within 25% four times in five, though small ones can be far off."}, "notes": ["The gradients are for atoms at rest. Vzz is the tensor's principal value of largest size. A coupling is the size of eQVzz/h, for the isotope's tabulated quadrupole moment Q (Stone, IAEA, INDC(NDS)-0833, 2021). A site's number counts its element's sites in the structure's order."], "caution": "Some of these results are doubtful; see the notes after them.", "values": {"sites": {"Y": {"Vzz_1e21_V_per_m2": -2.01, "asymmetry": 0.76}, "Sc1": {"Vzz_1e21_V_per_m2": 1.13, "asymmetry": 0.72, "Vzz_axis": "towards a neighbouring Rh", "isotope": "45Sc", "quadrupole_coupling_size_MHz": 6.03, "highest_NQR_line_MHz": 1.22}, "Sc2": {"Vzz_1e21_V_per_m2": -0.8, "asymmetry": 0.14, "Vzz_axis": "at 55° to its shortest bond (to Rh)", "isotope": "45Sc", "quadrupole_coupling_size_MHz": 4.25, "highest_NQR_line_MHz": 0.908}, "Sc3": {"Vzz_1e21_V_per_m2": 0.43, "asymmetry": 0.89, "Vzz_axis": "along a", "isotope": "45Sc", "quadrupole_coupling_size_MHz": 2.31, "highest_NQR_line_MHz": 0.452}, "Rh1": {"Vzz_1e21_V_per_m2": -7.91, "asymmetry": 0.88}, "Rh2": {"Vzz_1e21_V_per_m2": -13.7, "asymmetry": 0.22}}}, "structure": {"cell": {"a": 4.16, "b": 8.687, "c": 6.973}, "sites": [["Y", "2a", 0, 0.0773, 0], ["Sc", "2a", 0, 0.3333, 0.3614], ["Sc", "2b", 0.5, 0.1936, 0.6486], ["Sc", "2b", 0.5, 0.4182, 0.0187], ["Rh", "2a", 0, 0.3534, 0.7608], ["Rh", "2b", 0.5, 0.1582, 0.2666]], "relaxed_in": "r²SCAN", "starting_structure": "a calculated one from the Alexandria database"}, "ground_state": {"method": "r²SCAN", "program": "dft", "energy_above_hull_meV_per_atom": 25, "magnetic_order": "none"}, "notes_on_the_results": {"notes": ["At Y, Rh1 and Rh2, a coarser mesh of k-points may change the gradient by up to a quarter, or by 0.04 × 10²¹ V/m² where it is small.", "Where the asymmetry is near 1, Vzz's sign and axis say little."]}, "run_times": {"this_property": ["r²SCAN single point with electric field gradients (12 atoms, 770 k-points): 28 s on 16 vCPUs (AMD EPYC).", "r²SCAN single point with electric field gradients (12 atoms, 320 k-points): 52 s on 4 vCPUs (AMD EPYC).", "Together these used 11 vCPU-minutes."]}}